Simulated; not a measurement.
{"formula": "MgCr2O(PO4)2", "space_group": "Pnma", "property": "effective masses", "method": {"name": "r²SCAN+U without spin–orbit coupling or phonons, as the bare bands' conductivity masses, averaged over each edge's carriers at 300 K", "program": "The DFT code and BoltzTraP2 26.3.1"}, "notes": ["A carrier's mass is the harmonic mean over directions.", "The distance to the next band is the least at one k-point, among the states within 0.1 eV of the edge.", "A density-of-states mass is that of one band with both spins which would hold as many carriers.", "The moments are held in their order, which a real crystal may have lost at 300 K. Another order, even of nearly the same energy, can halve or double a heavy mass.", "Values are capped at 50 mₑ. A heavier mass is only rough, and the interpolation's noise can make it far too light.", "These masses can depend strongly on the U, and with the same U two codes differed by a quarter in one of our tests. Real carriers in such a crystal may hop as small polarons, which are left out.", "Coordinates of k are in the reciprocal axes of the conventional cell.", "The remaining notes are on the crystal's structure and ground state.", "In our tests on oxides, the gap in r²SCAN with a U missed measured ones by 0.5 eV on average, and was about as often too wide as too narrow.", "r²SCAN+U can choose the wrong magnetic order, or give one to a crystal that really has none."], "caution": "Some of these results are doubtful; see the notes after them.", "structure": {"cell": {"a": 13.967, "b": 6.223, "c": 7.086}, "sites": [["Mg", "4c", 0.2216, 0.25, 0.0833], ["Cr", "4a", 0, 0, 0], ["Cr", "4c", 0.1241, 0.25, 0.6415], ["P", "4c", 0.3087, 0.25, 0.6112], ["P", "4c", 0.4257, 0.25, 0.1309], ["O", "4c", 0.0021, 0.25, 0.5153], ["O", "4c", 0.056, 0.25, 0.8723], ["O", "4c", 0.2364, 0.25, 0.4469], ["O", "4c", 0.2456, 0.25, 0.7916], ["O", "4c", 0.4733, 0.25, 0.3297], ["O", "8d", 0.1321, 0.5396, 0.1105], ["O", "8d", 0.1444, 0.5611, 0.6201]], "relaxed_in": "r²SCAN+U (U = 1 eV on Cr)", "starting_structure": "a calculated one from the Materials Project"}, "values": {"electron_mass_mₑ": 14, "electron_masses_by_direction_mₑ": {"along b": 7.0, "along a": 19, "along c": "over 50"}, "electron_density_of_states_mass_mₑ": 7.3, "effective_density_of_conduction_states_at_300_K_per_cm3": 4.9e+20, "conduction_bottom_at": "Γ", "distance_to_the_next_conduction_band_of_its_spin_eV": 0.0, "distance_to_the_conduction_bottom_of_the_other_spin_eV": 0.62, "hole_mass_mₑ": 8.1, "hole_masses_by_direction_mₑ": {"along b": 2.7, "along a": "over 50", "along c": "over 50"}, "hole_density_of_states_mass_mₑ": 9.2, "effective_density_of_valence_states_at_300_K_per_cm3": 7e+20, "valence_top_at": "zone-boundary point k = (0.5, 0, 0.5)", "distance_to_the_next_valence_band_of_its_spin_eV": 0.0, "distance_to_the_valence_top_of_the_other_spin_eV": 1.6}, "ground_state": {"method": "r²SCAN+U", "program": "dft", "energy_above_hull_meV_per_atom": 40, "magnetic_order": "ferromagnetic", "kind_of_order_is_decided_in_this_method": false}, "notes_on_the_results": {"notes": ["Electrons, whose edge lies at Γ: 6.95 mₑ along b, 19.0 along a and 70 along c, with a harmonic mean of 14.2. Their density-of-states mass, that of one band with both spins which would hold as many carriers as all their valleys do, is 7.26 mₑ. At the edge's own wavevector, the next band of its spin lies 0.05 eV higher. Among the states within 0.1 eV of the edge, that vertical distance falls to zero. The other spin's edge lies about 0.62 eV higher.", "The valence band comes within 0.02 eV of its top at Γ too.", "Holes, whose edge lies at the zone-boundary point k = (0.5, 0, 0.5): 2.71 mₑ along b, 590 along a and 860 along c, with a harmonic mean of 8.08. Their band comes within 0.02 eV of that edge at Γ, where the gap counts as direct. Their density-of-states mass, that of one band with both spins which would hold as many carriers as all their valleys do, is 9.21 mₑ. Two bands of one spin meet at the edge, to within 5 meV. The other spin's edge lies about 1.60 eV lower.", "The gap of these bands, 2.34 eV, is well under HSE06's, 3.98, but HSE06 can overstate the gaps of such compounds, so either may be the nearer.", "The remaining notes are on the crystal's structure and ground state.", "The magnetic order is undecided, since the lowest states are too close to rank with confidence."], "on_the_method": {"known_error": "We have no test on magnets or on bands as narrow as its electrons' and holes', whose masses depend strongly on the functional and the U, and whose real carriers often hop as small polarons."}}, "run_times": {"this_property": ["r²SCAN+U single point with band energies, 8 runs (56 atoms, 64 k-points, spin-polarised): from 39 s (bands at 2 k-points) to 3.8 min (bands at 160 k-points) on 16 vCPUs (AMD EPYC), summing to 21 min.", "BoltzTraP2, band interpolation and Boltzmann transport (56 atoms, 12 bands, 243 irreducible k-points): 4 s on 4 vCPUs (AMD EPYC).", "Together these used 5.7 vCPU-hours."]}}